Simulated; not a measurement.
{"formula": "La8Zn2In", "space_group": "C2/m", "property": "Bader charges", "method": {"name": "r²SCAN, with Bader's analysis of the density", "program": "our DFT code", "known_error": "In our tests on over 100 crystals, our DFT code's and VASP's mean charges of an element differed by 0.01 e in the median, and by about 0.3 e at most, in perchlorates, where our DFT code's match a calculation with all the electrons."}, "notes": ["Sites are numbered by element in the order of the structure's list, and are given only where an element's atoms differ by 0.05 e or more.", "A Bader charge is not an oxidation state: in a salt it's usually smaller, and in an alloy it also counts how the atoms share the space.", "Our own script averages the atoms' charges, and gives any maximum of the density on a bond between two like atoms of a non-metal or metalloid to those atoms.", "Electrons between the atoms, as in an electride, count as an atom's unless the density has a maximum there."], "values": {"mean_charges_e": {"La": 0.61, "Zn": -1.59, "In": -1.72}, "charges_of_unlike_sites_e": {"La1": 0.42, "La2": 0.6, "La3": 0.78, "La4": 0.65}, "mean_basin_volumes_Å3": {"La": 30.7, "Zn": 30.9, "In": 41.8}}, "structure": {"cell": {"a": 18.583, "b": 5.075, "c": 8.184, "beta": 115.07}, "sites": [["La", "4i", 0.0878, 0, 0.4633], ["La", "4i", 0.1783, 0, 0.9765], ["La", "4i", 0.3146, 0, 0.708], ["La", "4i", 0.4659, 0, 0.2406], ["Zn", "4i", 0.3176, 0, 0.3321], ["In", "2a", 0, 0, 0]], "relaxed_in": "r²SCAN", "starting_structure": "a calculated one from the Alexandria database"}, "ground_state": {"method": "r²SCAN", "program": "our DFT code", "energy_above_hull_meV_per_atom": 27, "magnetic_order": "none"}, "run_times": {"this_property": ["Our DFT code, r²SCAN single point with Bader charges (11 atoms, 240 k-points): 21 s on 16 vCPUs (AMD EPYC)."]}}